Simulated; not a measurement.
{"formula": "Y3Ir", "space_group": "Cmcm", "property": "Mössbauer parameters", "of": {"nucleus": "193Ir"}, "method": {"name": "r²SCAN", "program": "dft", "known_error": "These runs use the DFT code's usual PAW data, as the ground state did."}, "notes": ["The hyperfine field rests on the calculated magnetic order, leaves out its orbital and dipolar parts, which can be as large, and isn't given as a value. It has hardly been tested at this nucleus, and may be several times off.", "Spin–orbit coupling is left out, which can move the gradients at and beside Ir. In our tests it moved some heavy elements' by next to nothing, and Bi's in Bi₂Se₃ by over half.", "The gradients are those of the magnetic state, whose order, uneven filling of the orbitals or slight distortion can give a site a gradient or an asymmetry that the structure's symmetry forbids."], "caution": "The crystal's structure or ground state is in some doubt; see the notes after the results.", "structure": {"cell": {"a": 3.86, "b": 12.34, "c": 9.174}, "sites": [["Y", "4c", 0, 0.0764, 0.25], ["Y", "8f", 0, 0.3564, 0.0678], ["Ir", "4c", 0, 0.7446, 0.25]], "relaxed_in": "r²SCAN", "starting_structure": "a calculated one from the Alexandria database"}, "values": {"sites": {"Ir": {"isomer_shift_mm_per_s": 2.54, "quadrupole_splitting_mm_per_s": 3.52, "Vzz_1e21_V_per_m2": 22.2, "asymmetry": 0.42, "Vzz_axis": "along a", "contact_hyperfine_field_T": null}}}, "ground_state": {"method": "r²SCAN", "program": "dft", "energy_above_hull_meV_per_atom": 38, "magnetic_order": "ferromagnetic", "kind_of_order_is_decided_in_this_method": false}, "notes_on_the_results": {"notes": ["The parameters are for atoms at rest. Velocities are for the γ ray of 73 keV. The splitting has the sign of eQVzz, for the ground level's tabulated quadrupole moment Q of +751 mb (Stone, IAEA, INDC(NDS)-0833, 2021).", "At Ir the calculation gives a contact hyperfine field of +28.8 T, counted as positive along the crystal's net spin moment.", "The isomer shift is against Ir metal, from the density at the nucleus by a straight line that is fitted to the measured shifts of 7 sites. So few sites make the known error itself unsure, and five of them are complex ions, which we calculated in salts of our own choice.", "The remaining notes are on the crystal's structure and ground state.", "Another structure of this formula, one from the Materials Project in space group Pnma, lies 36 meV per atom below the crystal.", "The magnetic order is undecided, since the lowest states are too close to rank with confidence. DFT often gives a metal weak moments that the real one lacks, so this one's may not be real."]}, "run_times": {"this_property": ["r²SCAN single point with electric field gradients (8 atoms, 1,764 k-points, spin-polarised): 6.2 min on 16 vCPUs (Intel Xeon).", "r²SCAN single point with electric field gradients on a coarser k-mesh as a check (8 atoms, 864 k-points, spin-polarised): 4.9 min on 4 vCPUs (Intel Xeon).", "Together these used 2.0 vCPU-hours."]}}